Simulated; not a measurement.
{"formula": "Y2NiPt3Ga4", "space_group": "P-4m2", "property": "Bader charges", "method": {"name": "r²SCAN, with Bader's analysis of the density", "program": "our DFT code", "known_error": "In our tests on over 100 crystals, our DFT code's and VASP's mean charges of an element differed by 0.01 e in the median, and by about 0.3 e at most, in perchlorates, where our DFT code's match a calculation with all the electrons."}, "notes": ["Sites are numbered by element in the order of the structure's list, and are given only where an element's atoms differ by 0.05 e or more.", "A Bader charge is not an oxidation state: in a salt it's usually smaller, and in an alloy it also counts how the atoms share the space.", "Our own script averages the atoms' charges, and gives any maximum of the density on a bond between two like atoms of a non-metal or metalloid to those atoms.", "Electrons between the atoms, as in an electride, count as an atom's unless the density has a maximum there.", "The values leave out spin–orbit coupling.", "The remaining notes are on the crystal's structure and ground state.", "r²SCAN can give a metal moments that are too large, or that the real one lacks, and can choose the wrong order."], "caution": "The crystal's structure or ground state is in some doubt; see the notes after the results.", "structure": {"cell": {"a": 4.082, "c": 10.71}, "sites": [["Y", "2g", 0, 0.5, 0.2472], ["Ni", "1a", 0, 0, 0], ["Pt", "1b", 0.5, 0.5, 0], ["Pt", "2g", 0, 0.5, 0.6424], ["Ga", "1c", 0.5, 0.5, 0.5], ["Ga", "1d", 0, 0, 0.5], ["Ga", "2g", 0, 0.5, 0.8728]], "relaxed_in": "r²SCAN", "starting_structure": "a calculated one from the Alexandria database"}, "values": {"mean_charges_e": {"Y": 1.84, "Ni": -0.26, "Pt": -1.59, "Ga": 0.33}, "charges_of_unlike_sites_e": {"Pt1": -1.31, "Pt2": -1.72, "Ga1": 0.47, "Ga2": 0.47, "Ga3": 0.19}, "mean_basin_volumes_Å3": {"Y": 15.4, "Ni": 15.0, "Pt": 25.1, "Ga": 14.4}}, "ground_state": {"method": "r²SCAN", "program": "our DFT code", "energy_above_hull_meV_per_atom": 35, "magnetic_order": "antiferromagnetic", "kind_of_order_is_decided_in_this_method": false}, "notes_on_the_results": {"notes": ["The remaining notes are on the crystal's structure and ground state.", "The magnetic order is undecided, since the lowest states are too close to rank with confidence."]}, "run_times": {"this_property": ["Our DFT code, r²SCAN single point with Bader charges (20 atoms, 288 k-points, spin-polarised): 1.9 min on 16 vCPUs (AMD EPYC)."]}}